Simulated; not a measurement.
{"formula": "MgCd4Te5", "space_group": "I-4m2", "property": "point defect", "of": {"defect": "Te on Cd's site", "site": ["Cd", "4e", 0, 0, 0.4009]}, "method": {"name": "HSE06 supercell at one k-point, with the atoms held where r²SCAN+rVV10 left them after a search in PBEsol, and corrected for its size", "program": "VASP 6.6.1, with our DFT code for the band gap and the permittivities, and pydefect 0.10.1 for the correction", "known_error": "This sort of defect wasn't checked systematically, but donors' levels deeper than 0.1 eV were 0.3 eV from measured ones on average, and anion vacancies' 0.5 eV."}, "notes": ["Charges from +4 to −2 were calculated, in a supercell of 50 atoms whose images lie 10.3 Å apart. There, at one mean-value k-point, away from Γ, VASP relaxed 29 defect structures with PBEsol, and then, with r²SCAN+rVV10, the best at each charge that the defect held. A relaxation stops, often at its first step in the second functional, once it is predicted to gain under 4 meV more in the first or 8 meV in the second, and that gain is counted. One that runs out of steps may have up to 50 meV left. The size correction (after Kumagai and Oba) uses a static permittivity of 9.6 to 9.7 by axis. Of two sites it is on the one that is lowest at a charge of +4, by 0.06 eV in PBEsol. Its other charges were started only there, and on another site its levels may differ.", "Only the nearest neighbours are listed, so longer bonds may be left out.", "The remaining notes are on the crystal's structure and ground state.", "The gap in r²SCAN+rVV10 is typically 20 to 30% too narrow, by our tests.", "With spin–orbit coupling a gap in r²SCAN+rVV10 is usually too narrow, so it needn't be nearer the real one than the gap without."], "caution": "Some of these results are doubtful; see the notes after them.", "structure": {"cell": {"a": 4.602, "c": 32.477}, "sites": [["Mg", "2a", 0, 0, 0], ["Cd", "4e", 0, 0, 0.1997], ["Cd", "4e", 0, 0, 0.4009], ["Te", "2c", 0, 0.5, 0.25], ["Te", "4f", 0, 0.5, 0.0484], ["Te", "4f", 0, 0.5, 0.6494]], "relaxed_in": "r²SCAN+rVV10", "starting_structure": "a calculated one, made by putting other elements into a structure from the Materials Project or the Crystallography Open Database and relaxing it with the learned potential PET-OMat"}, "values": {"host_band_gap_eV": 1.86, "stable_charges": [2, 1, 0, -2], "transition_levels": [{"charges": "+2/+1", "above_valence_band_eV": 0.24, "below_conduction_band_eV": 1.62}, {"charges": "+1/0", "above_valence_band_eV": 0.45, "below_conduction_band_eV": 1.41}, {"charges": "0/-2", "above_valence_band_eV": 1.44, "below_conduction_band_eV": 0.42}]}, "ground_state": {"method": "r²SCAN+rVV10", "program": "our DFT code", "energy_above_hull_meV_per_atom": 1, "magnetic_order": "none"}, "notes_on_the_results": {"notes": ["VASP then ran HSE06 on five of the defect's structures and on the perfect cell, with the atoms held. Those are the states that were stable in r²SCAN or might become so, and the hybrid hasn't tested any other charge. The valence-band top is the perfect cell's highest level, moved by r²SCAN's step from its k-point to the true top, and the gap of 1.9 eV is HSE06's by our DFT code. These values leave out spin–orbit coupling, which narrows the ground state's gap by 0.25 eV.", "As the Fermi level rises through the gap, the defect's charge goes from +2 to +1, then 0, then −2. (+2/+1) lies 0.24 eV above the valence-band top and 1.62 eV below the conduction-band bottom. (+1/0) lies 0.45 eV above the valence-band top and 1.41 eV below the conduction-band bottom. (0/−2) lies 1.44 eV above the valence-band top and 0.42 eV below the conduction-band bottom. It takes more than one electron at once (negative U), and there the charge −1 lies 0.12 eV higher.", "Counting from the valence-band top, the study from r²SCAN+rVV10's energies, in the same gap, has (+2/+1) at 0.20 eV; (+1/0) at 0.49 eV; (0/−2) at 1.37 eV.", "At a charge of +2, it has 4 Te at 2.93 to 2.98 Å, where Cd had 4 Te at 2.83 Å. At a charge of +1, with one unpaired electron and 87% of the atoms' spin on two Te, it has 4 Te at 2.93 to 3.39 Å, where Cd had 4 Te at 2.83 Å, and lies 0.6 Å off the site. At a charge of 0, it has 3 Te at 2.95 Å, where Cd had 4 Te at 2.83 Å (of which 1 Te is now 3.73 Å away), and lies 1.1 Å off the site. At a charge of −2, it has 2 Te at 2.84 to 3.16 Å and 2 Mg at 2.89 Å, where Cd had 4 Te at 2.83 Å (of which 2 Te are now 3.86 Å away), and lies 1.8 Å off the site, and one Te atom has moved 1.3 Å away from the defect's site.", "That near the valence-band top, and at so high a charge, (+2/+1) may not lie in the gap at all, given the error of the correction for the cell's size.", "The charge +1 is stable by only 0.11 eV, which is within this method's error, so it may not be stable at all."]}, "run_times": {"this_property": ["Our DFT code, r²SCAN single point, 2 runs (10 atoms): 7 s (25 k-points) and 15 s (128 k-points) on 4 vCPUs (Intel Xeon Platinum 8488C).", "Our DFT code, r²SCAN single point with band energies, 3 runs (10 atoms): from 10 s (25 k-points, bands at 3 k-points) to 24 s (25 k-points, bands at 49 k-points) on 4 vCPUs, summing to 45 s.", "Our DFT code, HSE06 single point (10 atoms, 25 k-points): 37 s on 16 vCPUs (AMD EPYC).", "Our DFT code, r²SCAN DFPT Γ-point phonons, permittivity and Born charges with their ground state (10 atoms, 49 k-points, 200-point k-mesh for the density and further k-points of its own for the field's response): 3.2 min on 4 vCPUs (AMD EPYC 9R45).", "pydefect, finite-size charge corrections, 31 runs: 2 to 4 s each on 4 vCPUs, summing to 79 s.", "Its runs, timed or not, include those on the perfect crystal, and the semilocal search for the defect's structures."]}}